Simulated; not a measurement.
{"material": "amorphous Si₈₂H₁₈ at 2.341 g/cm³", "family": "covalent amorphous films", "design": {"base": "Si", "second": "H", "second_percent": 18, "third": null, "third_percent": 0, "fourth": null, "fourth_percent": 0, "packing": 104}, "nominal_atomic_percent": {"H": 18.0, "Si": 82.0}, "method": "One cell of this glass, which learned potentials quenched from the melt and DFT then relaxed. One cell's values scatter about the glass's. Springs hindered gas molecules from forming while it was hot, and where there is Si they also hinder any O from bonding to C or H. The density is an input. So fast a quench leaves far more dangling bonds than a real film has, and the composition may really crystallise or unmix. VASP then calculated the cells in r²SCAN+rVV10 at one k-point, without spin. A cell counts as relaxed if no force is over 0.15 eV/Å. A learned potential proposes how the ions follow a strain or a field, and directions in which it slides are pinned. That can leave one cell's modulus a fifth too high. The moduli are Voigt's averages, an upper bound. Neighbours are counted within 0.4 Å of the sum of their covalent radii but not across four-membered rings, and their means are over the atoms other than hydrogen. The mean bond length averages each kind of bond's median, and leaves out bonds to hydrogen. The formation energy is from the elements' crystals and molecules, whose runs had their own cutoff and k-meshes, with no correction. The electrons' responses are plain r²SCAN's. The spectrum is of independent electrons on a finer mesh, with the empty bands raised by HSE06's shift. The index is at 633 nm, from ε∞ in a finite field, with that spectrum's dispersion. A defect's absorption can pull a cell's index below √ε∞.", "check_against_measurements": {"summary": "Against measurements on deposited films, at their measured densities, this method's mean error, and its root-mean-square error in a change, were: Young's modulus 15% high and 31% (9 cases, and 4 with no value); index 31% high and 76% (10 cases, and 7 with no value); dielectric constant κ 4% low and 23% (13 cases, and 1 with no value). Over amorphous materials of all sorts, they were 1% high and 2% for 50 bond lengths, and 1% high and 13% for 53 coordination numbers. The index did no better than predicting no change. No formation energy or thermal conductivity was compared.", "properties": {"Young's modulus": {"bar": "missed, with an error in a change of 31%, against a bar of 22% and 143% for predicting no change", "least_change_taken_as_resolved": "37%"}, "dielectric constant κ": {"bar": "missed, with an error in a change of 23%, against a bar of 15% and 40% for predicting no change", "least_change_taken_as_resolved": "27%"}, "mean bond length": {"bar": "missed, with an error in a change of 2.7% among films, against a bar of 2% and 22% for predicting no change", "least_change_taken_as_resolved": "4%"}, "mean coordination number": {"bar": "missed, with an error in a change of 13% (15% among films), against a bar of 10% and 69% for predicting no change", "least_change_taken_as_resolved": "17%"}}, "failed": {"refractive index": "an error in a change of 76%, against a bar of 3.5% and 18% for predicting no change"}}, "atoms_in_the_cell": {"H": 20, "Si": 91}, "density_g_per_cm3": 2.341, "youngs_modulus_gpa": 105.268, "mean_coordination": 4.055, "mean_bond_length_angstrom": 2.325, "formation_energy_ev_per_atom": 0.251, "pressure_gpa": 4.76, "bulk_modulus_gpa": 75.214, "shear_modulus_gpa": 41.551, "hse06_gap_between_levels_at_gamma_ev": 0.322, "failures": ["It gave no response to a field. Its gap in r²SCAN is under 0.25 eV, which is too narrow for a finite field."], "structure_from_the_learned_potential": {"cubic_cell_side_angstrom": 12.225, "positions_angstrom": {"H": [[6.657, 3.034, 7.71], [3.618, 4.145, 8.736], [9.316, 0.884, 1.426], [0.763, 2.823, 9.807], [1.926, 2.422, 1.245], [12.003, 0.699, 9.85], [1.039, 11.507, 3.655], [11.027, 1.179, 11.999], [1.42, 1.351, 11.447], [9.421, 3.138, 1.703], [10.203, 1.633, 3.728], [1.202, 12.026, 5.55], [2.856, 2.324, 7.497], [11.514, 1.612, 2.038], [2.737, 3.187, 10.452], [1.191, 4.315, 0.214], [8.208, 4.345, 9.164], [0.922, 1.584, 2.978], [11.097, 4.752, 2.088], [10.759, 3.964, 0.37]], "Si": [[7.22, 7.289, 9.091], [6.009, 11.868, 5.405], [2.954, 10.396, 9.061], [8.178, 10.443, 3.18], [4.474, 6.608, 7.015], [7.486, 12.218, 8.519], [9.654, 1.107, 5.004], [2.442, 0.313, 8.318], [0.622, 7.154, 1.378], [6.872, 1.956, 2.922], [4.307, 0.833, 6.86], [9.218, 4.316, 7.116], [7.378, 1.663, 5.156], [8.205, 4.912, 4.072], [5.207, 8.05, 3.22], [7.556, 5.501, 1.847], [5.603, 2.004, 10.416], [0.348, 10.259, 3.237], [3.354, 2.135, 0.987], [5.291, 5.986, 2.266], [1.891, 8.754, 2.467], [3.455, 12.119, 0.304], [5.206, 12.061, 11.044], [5.288, 9.172, 1.222], [8.294, 4.29, 10.666], [4.61, 2.319, 2.992], [2.123, 4.585, 3.382], [4.684, 5.5, 10.954], [9.106, 0.939, 9.914], [10.086, 9.793, 8.47], [11.649, 3.773, 9.563], [10.757, 0.712, 1.156], [10.305, 4.301, 5.007], [9.463, 11.086, 4.975], [1.42, 6.148, 4.971], [3.366, 8.983, 4.23], [1.839, 5.246, 1.18], [11.3, 10.688, 1.39], [1.491, 7.162, 9.559], [1.658, 8.784, 7.921], [2.27, 10.46, 11.341], [11.256, 9.668, 5.118], [11.007, 6.218, 2.351], [8.45, 10.076, 11.662], [8.468, 10.716, 7.056], [4.784, 11.268, 1.958], [3.969, 3.326, 11.279], [4.056, 11.232, 4.145], [6.008, 1.762, 8.173], [0.201, 5.59, 8.43], [6.902, 6.099, 11.074], [11.4, 6.276, 4.574], [6.714, 8.437, 11.735], [5.457, 8.62, 9.814], [9.337, 9.44, 1.471], [7.254, 11.997, 12.105], [7.176, 3.882, 5.937], [10.311, 6.352, 7.759], [6.652, 7.336, 6.904], [3.863, 6.874, 9.311], [9.225, 7.109, 1.242], [7.03, 8.822, 4.274], [1.48, 2.415, 4.065], [0.645, 12.09, 6.93], [6.914, 12.061, 2.129], [1.246, 4.624, 6.662], [9.449, 7.739, 9.372], [2.71, 7.781, 6.058], [1.137, 1.272, 10.001], [5.545, 10.818, 9.143], [3.258, 3.756, 7.355], [10.193, 11.05, 10.38], [12.164, 10.235, 11.515], [4.926, 4.554, 5.99], [4.482, 10.658, 7.053], [0.199, 7.913, 11.435], [7.708, 2.158, 11.457], [12.048, 9.981, 7.252], [7.983, 3.242, 1.358], [3.153, 8.739, 0.486], [10.211, 7.699, 5.82], [10.321, 6.937, 11.378], [6.531, 9.649, 6.386], [10.113, 2.499, 8.42], [4.381, 4.476, 3.731], [10.479, 4.631, 11.311], [3.711, 6.424, 0.554], [11.152, 1.372, 6.744], [3.413, 1.187, 4.684], [12.159, 3.039, 5.607], [8.136, 7.004, 5.127]]}}, "structure_relaxed_by_dft": {"cubic_cell_side_angstrom": 12.225, "positions_angstrom": {"H": [[6.642, 3.167, 7.764], [3.603, 4.215, 8.712], [9.252, 0.855, 1.56], [0.857, 2.907, 9.775], [2.036, 2.539, 1.268], [11.977, 0.742, 9.921], [0.984, 11.526, 3.661], [10.89, 1.153, 12.044], [1.35, 1.47, 11.532], [9.461, 3.21, 1.691], [10.188, 1.679, 3.744], [1.318, 11.959, 5.627], [2.857, 2.281, 7.629], [11.513, 1.526, 2.075], [2.78, 3.232, 10.478], [1.141, 4.327, 0.182], [8.151, 4.257, 9.195], [0.949, 1.609, 2.895], [11.103, 4.711, 2.097], [10.811, 3.919, 0.332]], "Si": [[7.196, 7.293, 9.064], [5.974, 11.831, 5.392], [2.968, 10.325, 9.099], [8.16, 10.439, 3.147], [4.441, 6.575, 6.989], [7.586, 0.051, 8.47], [9.665, 1.089, 5.007], [2.482, 0.318, 8.412], [0.572, 7.167, 1.379], [6.934, 1.951, 2.974], [4.34, 0.813, 6.87], [9.231, 4.283, 7.118], [7.387, 1.618, 5.226], [8.206, 4.89, 4.057], [5.202, 8.051, 3.24], [7.52, 5.484, 1.843], [5.655, 2.024, 10.354], [0.327, 10.253, 3.234], [3.436, 2.151, 0.972], [5.253, 5.991, 2.249], [1.858, 8.738, 2.477], [3.441, 12.14, 0.267], [5.173, 12.095, 10.976], [5.284, 9.193, 1.238], [8.292, 4.295, 10.692], [4.671, 2.303, 2.994], [2.109, 4.611, 3.37], [4.728, 5.529, 10.961], [9.157, 0.993, 9.902], [10.088, 9.778, 8.463], [11.672, 3.754, 9.517], [10.678, 0.664, 1.211], [10.307, 4.314, 5.006], [9.483, 11.06, 4.935], [1.423, 6.173, 4.961], [3.343, 8.982, 4.229], [1.788, 5.253, 1.154], [11.247, 10.628, 1.395], [1.482, 7.13, 9.58], [1.631, 8.766, 7.957], [2.246, 10.45, 11.351], [11.274, 9.644, 5.13], [10.991, 6.18, 2.358], [8.419, 10.09, 11.647], [8.483, 10.699, 7.017], [4.765, 11.298, 1.951], [4.048, 3.342, 11.264], [4.028, 11.229, 4.123], [6.089, 1.806, 8.104], [0.236, 5.582, 8.395], [6.942, 6.155, 11.086], [11.391, 6.3, 4.584], [6.649, 8.502, 11.688], [5.373, 8.662, 9.757], [9.283, 9.394, 1.447], [7.198, 11.99, 12.077], [7.175, 3.867, 5.938], [10.323, 6.327, 7.764], [6.609, 7.308, 6.885], [3.857, 6.832, 9.284], [9.203, 7.055, 1.242], [7.033, 8.835, 4.279], [1.492, 2.42, 4.011], [0.708, 12.077, 6.988], [6.896, 12.068, 2.108], [1.259, 4.599, 6.613], [9.432, 7.724, 9.368], [2.695, 7.806, 6.071], [1.114, 1.33, 10.071], [5.705, 10.876, 9.103], [3.258, 3.71, 7.356], [10.183, 11.062, 10.36], [12.137, 10.254, 11.514], [4.912, 4.521, 5.966], [4.51, 10.674, 7.122], [0.166, 7.929, 11.423], [7.721, 2.084, 11.479], [12.055, 9.979, 7.271], [8.011, 3.229, 1.36], [3.137, 8.744, 0.52], [10.17, 7.702, 5.846], [10.301, 6.914, 11.373], [6.536, 9.64, 6.396], [10.16, 2.461, 8.369], [4.374, 4.461, 3.701], [10.507, 4.606, 11.284], [3.667, 6.42, 0.535], [11.214, 1.334, 6.707], [3.419, 1.193, 4.674], [12.155, 3.022, 5.545], [8.107, 6.988, 5.11]]}}, "run_times": ["melt and quenches on learned NEPs in LAMMPS, and an anneal on PET-MAD-S 1.6, 6 runs (111 to 112 atoms): 2,718 to 5,247 s each on 4 vCPUs (AMD EPYC, Intel Xeon).", "r²SCAN+rVV10 relaxation in VASP, 6 runs (111 to 112 atoms): 249 to 949 s each on 16 vCPUs (AMD EPYC).", "r²SCAN response to a field in VASP, with no result, 3 runs: 35 to 54 s each on 16 vCPUs (AMD EPYC).", "r²SCAN+rVV10 elastic constants in VASP, 6 runs (111 to 112 atoms): 402 to 970 s each on 16 vCPUs (AMD EPYC, Intel Xeon).", "HSE06 levels in VASP, 4 runs (111 to 112 atoms): 66 to 146 s each on 16 vCPUs (AMD EPYC, Intel Xeon).", "r²SCAN optical spectrum in VASP, 4 runs (111 to 112 atoms): 218 to 480 s each on 16 vCPUs (AMD EPYC, Intel Xeon).", "r²SCAN response to a field in VASP (112 atoms): 1,764 s on 16 vCPUs (AMD EPYC).", "r²SCAN+rVV10 force constants in VASP (112 atoms): 464 s on 16 vCPUs (Intel Xeon)."]}